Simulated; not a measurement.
{"formula": "Ta5Mn4Pd", "space_group": "P4/mmm", "property": "optical response and colour of a metal", "method": {"name": "r²SCAN", "program": "dft", "known_error": "In our tests on 21 metals, its reflectance near 633 nm missed the measured one by 4 percentage points in the median, but by 19 to 28 in copper, TiN and AuAl₂, and in an earlier test by 38 in VN."}, "notes": ["The spectrum is that of independent particles, without local fields or spin–orbit coupling. The free electrons' damping isn't calculated, but taken as 0.1 eV. The transitions between bands are smeared by 0.1 eV, and their lifetimes, which would smooth peaks and dips, are left out.", "A reflectance is a flat surface's at normal incidence, and the colour is that of its mirror reflection in daylight. They and ε are means over polarisations. The film is free-standing and has that mean ε, and the sunlight is AM1.5G. The sphere is far smaller than the wavelength, and a value for a range is a mean over photon energy.", "The lowest plasmon is taken as the first energy at which ε₁ rises through zero with an ε₂ under 2, or under 5 if that zero is sharp. The strongest peak of energy loss can lie far higher. Over 8 eV ε₁ often grazes zero, so the plasmon can be many eV wide, and another zero could have counted. Its energy hasn't been tested against measurement."], "values": {"unscreened_plasma_energy_of_free_electrons_eV": 3.3, "least_unscreened_plasma_energy_over_polarisations_eV": 2.12, "polarisation_of_plasmon_and_onset": "across c", "lowest_plasmon_eV": 17.25, "interband_onset_eV": null, "reflectance_percent": {"450 nm": 57, "550 nm": 57, "633 nm": 55, "650 nm": 55}, "permittivity_at_633_nm": {"ε1": 12, "ε2": 29}, "interband_ε2": {"0.5 eV": 68, "0.75 eV": 66, "1 eV": 28, "1.25 eV": 22, "1.5 eV": 30, "2 eV": 30, "3 eV": 26, "5 eV": 15}, "colour_CIELAB": {"L*": 80, "a*": 0, "b*": 0, "C*": 0}, "sunlight_absorbed_by_an_opaque_piece_percent": 42, "daylight_through_a_10_nm_film_percent": 14, "width_of_hyperbolic_range_eV": 0.0, "absorption_of_a_small_sphere_in_water_um2_per_um3": {"400 to 700 nm": 8.4, "700 to 1350 nm": 3.9}, "mean_interband_ε2_from_800_to_2500_nm": 41}, "structure": {"cell": {"a": 3.017, "c": 16.056}, "sites": [["Ta", "1a", 0, 0, 0], ["Ta", "2g", 0, 0, 0.1904], ["Ta", "2g", 0, 0, 0.3809], ["Mn", "2h", 0.5, 0.5, 0.0951], ["Mn", "2h", 0.5, 0.5, 0.2862], ["Pd", "1d", 0.5, 0.5, 0.5]], "relaxed_in": "r²SCAN", "starting_structure": "a calculated one from the Alexandria database"}, "ground_state": {"method": "r²SCAN", "program": "dft", "energy_above_hull_meV_per_atom": 76, "magnetic_order": "none"}, "notes_on_the_results": {"notes": ["The free electrons' plasma energy is 3.30 eV (3.8 across c and 2.1 along c). The plasmon is given for light polarised across c, where the crystal conducts best. That polarisation's ε₁ first rises through zero at 1.12 eV, but with an ε₂ of 24 that is too damped to count as a plasmon. The lowest zero that is sharp, or has little loss, is the plasmon at 17.25 eV.", "Up to 8 eV, the mean ε₂ of the transitions between bands has a local peak of 32 at 1.6 eV. For light polarised across c, the ε₂ of the transitions between bands is already over 1 at 0.3 eV, the lowest energy that is looked at, so no onset is given. A clear window, in which it stays under 1 just above the plasmon, is looked for only where the plasmon lies under 5 eV.", "Between 0.5 and 5 eV, a small sphere of it in water absorbs with its most prominent peak at 1.12 eV, where its cross-section for each volume is 4.5 μm² per μm³ and ε is 0.08 + 24i for the polarisation that absorbs most. By 5 eV that cross-section has risen further, to 36. The sphere's plasmon needs ε₁ near −3.5 and a small ε₂.", "From 0.3 eV, the lowest energy that is looked at, to 0.78 eV, ε₁ is negative for one polarisation and positive for another, and that is the widest of several such stretches. But to count as hyperbolic it has to be larger in size than ε₂ in both, and no such range is 0.05 eV wide. Within that stretch it comes nearest at 0.42 eV, where ε is −23 + 94i across c and 18 + 67i along c."]}, "run_times": {"this_property": ["r²SCAN single point with independent-particle optics (10 atoms, 392 k-points, 169 bands, k·p interpolation between the k-points): 2.4 min on 4 vCPUs (AMD EPYC)."]}}